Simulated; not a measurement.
{"formula": "MgNb2S4", "space_group": "Pnnm", "property": "spin–orbit splittings at the band edges", "method": {"name": "r²SCAN with spin–orbit coupling", "program": "dft", "known_error": "In our tests on 11 semiconductors with no atom heavier than tellurium, r²SCAN's split-off energies were typically 5% under the measured ones (in Carrier and Wei, arXiv:cond-mat/0403409), while its gaps are usually too narrow, and its spin splittings have had only one test against measurement (Sakano et al., arXiv:1205.3005)."}, "notes": ["The bands, and so the gap, were made self-consistent with spin–orbit coupling, with no atom moved.", "The crystal has an inversion, which with time reversal keeps every level twofold, so no band's spins are split.", "Coordinates of k are in the reciprocal axes of the conventional cell."], "values": {"r²SCAN_gap_without_the_coupling_eV": 0.62, "r²SCAN_gap_with_the_coupling_eV": 0.62, "valence_top_at": "Γ", "conduction_bottom_at": "near k = (0.49, 0.01, 0.15)", "valence_spin_splitting_meV": 0, "valence_spin_splitting_coefficient_α_eV_Å": 0, "conduction_spin_splitting_meV": 0, "conduction_spin_splitting_coefficient_α_eV_Å": 0}, "structure": {"cell": {"a": 5.802, "b": 12.895, "c": 3.386}, "sites": [["Mg", "2a", 0, 0, 0], ["Nb", "4g", 0.0077, 0.2519, 0], ["S", "4g", 0.3273, 0.8714, 0], ["S", "4g", 0.3261, 0.6275, 0]], "relaxed_in": "r²SCAN", "starting_structure": "a guess, made by putting other elements into another crystal's structure, and relaxing or resizing it with learned potentials"}, "ground_state": {"method": "r²SCAN", "program": "dft", "energy_above_hull_meV_per_atom": 0, "magnetic_order": "none"}, "notes_on_the_results": {"notes": ["Without the coupling, neither edge is a threefold level that lies clear of the other bands, so no split-off energy is given.", "The remaining notes are on the crystal's structure and ground state.", "At its size, the gap in r²SCAN is typically 20 to 40% too narrow, by our tests, and can be under half the real one."]}, "run_times": {"this_property": ["r²SCAN+SOC single point with band energies (14 atoms, 64 k-points, with a search for the band edges over many further k-points): 14 s on 16 vCPUs (AMD EPYC)."]}}